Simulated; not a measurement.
{"formula": "Y3Sc4", "space_group": "C2/m", "property": "relaxed structure and formation energy", "method": {"name": "r²SCAN", "program": "dft", "known_error": "On alloys and other crystals with few anions or none in our tests, it missed measured formation enthalpies by 0.05 eV per atom and volumes by 1.5% on average. Its competing phases and elements may have used any of our builds. Put on one zero, their energies agreed within 0.13 meV per atom in nine of ten, but about one magnetic run in fifty ended in another state."}, "notes": ["A learned potential took the relaxation's first steps, and DFT finished it. No distortion of lower symmetry was looked for, except any that an order of spins or orbitals brings, so the crystal may be unstable against one.", "The hull is built from a list of measured and predicted phases of these elements, in the same method. Most of those were relaxed by a learned potential and then loosely by DFT, which in a few left the potential's cell as it was.", "In our tests the cohesive energies of 22 transition metals missed by 0.4 eV per atom on average, and a compound carries its elements' errors in proportion.", "The states at the Fermi level are averaged over about 0.1 eV.", "A label such as Y1 counts that element's sites, in the structure's order.", "The formation energy is relative to hcp Y (ferromagnetic in r²SCAN, unlike the real metal; the moments lower that metal by about 40 meV per Y atom) and hcp Sc (ferromagnetic in r²SCAN, unlike the real metal; the moments lower that metal by about 40 meV per Sc atom).", "Our list of phases has no other structure of this formula, so none was compared.", "r²SCAN can give a metal moments that are too large, or that the real one lacks, and can choose the wrong order."], "caution": "Some of these results are doubtful; see the notes after them.", "values": {"formation_energy_eV_per_atom": 0.104, "energy_above_hull_meV_per_atom": 104, "cohesive_energy_eV_per_atom": 3.96, "band_gap_eV": 0.0, "states_at_fermi_level_per_eV_per_atom": 1.07, "unenhanced_sommerfeld_coefficient_mJ_per_K2_per_mol_of_atoms": 2.52, "density_g_per_cm3": 3.69, "volume_Å3_per_atom": 28.74, "magnetic_order": "ferrimagnetic", "kind_of_order_is_decided_in_this_method": false, "net_moment_μB_per_formula_unit": 0.56, "dimensions_of_bonding": 3, "is_polar": false, "nearest_neighbours_Å": {"Sc–Sc": 3.26, "Y–Sc": 3.36}, "neighbours": {"Y1": "8 Sc (2 at 3.43, 4 at 3.47 and 2 at 3.50 Å) and 4 Y at 3.47 Å [cuboctahedron]", "Y2": "9 Sc at 3.36 to 3.54 Å and 3 Y (1 at 3.44 and 2 at 3.47 Å) [cuboctahedron]", "Sc1": "6 Sc at 3.26 to 3.47 Å and 6 Y at 3.36 to 3.54 Å [cuboctahedron]", "Sc2": "5 Sc (1 at 3.26, 2 at 3.47 and 2 at 3.53 Å) and 7 Y (2 at 3.42, 3 at 3.43 and 2 at 3.47 Å) [cuboctahedron]"}, "lowest_mixture_of_other_formulas": [{"formula": "Sc", "share_of_atoms": 0.571}, {"formula": "Y", "share_of_atoms": 0.429}], "energy_above_that_mixture_meV_per_atom": 104}, "structure": {"cell": {"a": 10.766, "b": 4.965, "c": 7.604, "beta": 98.13}, "sites": [["Y", "2a", 0, 0, 0], ["Y", "4i", 0.4237, 0, 0.2856], ["Sc", "4i", 0.1465, 0, 0.4408], ["Sc", "4i", 0.2861, 0, 0.8504]], "relaxed_in": "r²SCAN", "before_relaxation": {"source": "a calculated one from the Alexandria database", "space_group": "C2/m", "cell": {"a": 10.616, "b": 4.841, "c": 7.634, "beta": 98.79}, "sites": [["Y", "2a", 0, 0, 0], ["Y", "4i", 0.4245, 0, 0.2842], ["Sc", "4i", 0.1444, 0, 0.4344], ["Sc", "4i", 0.2868, 0, 0.8512]]}}, "notes_on_the_results": {"notes": ["The magnetic order is undecided, since the lowest states are too close to rank with confidence."]}, "run_times": {"relaxation_and_ground_state": ["The learned potential PET-MAD, first guess at the structure, which DFT may not use (7 atoms): 16 s on 4 vCPUs (AMD EPYC).", "r²SCAN single point (7 atoms, 50 k-points, spin-polarised): 2.5 min on 4 vCPUs (AMD EPYC).", "r²SCAN relaxation, 3 runs (spin-polarised): from 38 s (7 atoms, 200 k-points, 5 steps) to 65 s (14 atoms, 108 k-points, 5 steps) on 16 vCPUs (Intel Xeon), summing to 2.7 min.", "r²SCAN single point, 11 runs (7 atoms, 192 k-points, light settings): from 15 s to 3.7 min (spin-polarised) on 4 vCPUs (Intel Xeon), summing to 15 min.", "r²SCAN single point, 23 runs (spin-polarised): from 11 s to 84 s (both of those: 14 atoms, 96 k-points, light settings) on 16 vCPUs, summing to 12 min.", "r²SCAN single point with band energies (7 atoms, 480 k-points, bands at 315 k-points, spin-polarised): 54 s on 16 vCPUs (Intel Xeon).", "Together these used 5.4 vCPU-hours."]}}